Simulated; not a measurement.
{"formula": "Ti2Cr4C3As3", "space_group": "C2/c", "property": "relaxed structure and formation energy", "method": {"name": "r²SCAN", "program": "dft", "known_error": "On magnetic metals in our tests, it missed measured formation enthalpies by 0.08 eV per atom and volumes by 2% on average. Its competing phases and elements may have used any of our builds. Put on one zero, their energies agreed within 0.13 meV per atom in nine of ten, but about one magnetic run in fifty ended in another state."}, "notes": ["A learned potential took the relaxation's first steps, and DFT finished it. No distortion of lower symmetry was looked for, except any that an order of spins or orbitals brings, so the crystal may be unstable against one.", "The hull is built from a list of measured and predicted phases of these elements, in the same method. Most of those were relaxed by a learned potential and then loosely by DFT, which in a few left the potential's cell as it was.", "In our tests the cohesive energies of 22 transition metals missed by 0.4 eV per atom on average, and a compound carries its elements' errors in proportion.", "The states at the Fermi level are averaged over about 0.1 eV.", "A label such as Cr1 counts that element's sites, in the structure's order.", "Our list of phases has no other structure of this formula, so none was compared.", "r²SCAN puts the magnetic metals Cr, Fe and Co too low in energy beside many of their compounds, so one that has been made can seem unstable, most of all where that element is among its competing phases. In our tests, the formation energies of CoSb, Co₂P, Zr₂Co, HfCo₂, FeGe, FeSi and Cr₃Si lay about 0.1 to 0.2 eV per atom above measured ones, but those of Pt's alloys with Cr or Fe (CrPt₃, FePt, FePt₃ and Fe₃Pt) lay about as far below.", "r²SCAN can give a metal moments that are too large, or that the real one lacks, and can choose the wrong order."], "structure": {"cell": {"a": 9.466, "b": 5.454, "c": 11.808, "beta": 105.47}, "sites": [["Ti", "8f", 0.0499, 0.0831, 0.9001], ["Cr", "8f", 0.1132, 0.4164, 0.0899], ["Cr", "8f", 0.2201, 0.417, 0.4103], ["C", "4c", 0.25, 0.25, 0], ["C", "8f", 0.0837, 0.2511, 0.5], ["As", "4e", 0, 0.5647, 0.25], ["As", "8f", 0.1758, 0.0924, 0.25]], "relaxed_in": "r²SCAN", "before_relaxation": {"source": "a calculated one from the Open Quantum Materials Database", "space_group": "C2/c", "cell": {"a": 9.275, "b": 5.35, "c": 11.893, "beta": 104.82}, "sites": [["Ti", "8f", 0.0494, 0.0826, 0.8996], ["Cr", "8f", 0.1108, 0.4146, 0.0843], ["Cr", "8f", 0.2234, 0.419, 0.416], ["C", "4c", 0.25, 0.25, 0], ["C", "8f", 0.0854, 0.2559, 0.5], ["As", "4e", 0, 0.5588, 0.25], ["As", "8f", 0.1788, 0.0964, 0.2494]]}}, "values": {"formation_energy_eV_per_atom": -0.428, "energy_above_hull_meV_per_atom": 101, "cohesive_energy_eV_per_atom": 4.99, "band_gap_eV": 0.0, "states_at_fermi_level_per_eV_per_atom": 0.33, "unenhanced_sommerfeld_coefficient_mJ_per_K2_per_mol_of_atoms": 0.77, "density_g_per_cm3": 6.38, "volume_Å3_per_atom": 12.24, "magnetic_order": "antiferromagnetic", "kind_of_order_is_decided_in_this_method": true, "net_moment_μB_per_formula_unit": 0.0, "dimensions_of_bonding": 3, "is_polar": false, "nearest_neighbours_Å": {"Cr–C": 2.08, "Ti–C": 2.15, "Cr–As": 2.54}, "neighbours": {"Ti": "3 C at 2.15 Å, 3 As at 2.57 Å, 8 Cr (2 at 2.82, 4 at 3.15 and 2 at 3.16 Å) and 2 Ti at 2.91 and 3.42 Å [TiC₃As₃ octahedron, angles 81 to 95°]", "Cr1 and Cr2": "3 C at 2.08 to 2.09 Å, 3 As at 2.54 Å, 2 Cr at 2.74 Å and 4 Ti at 2.82 to 3.16 Å [CrC₃As₃ octahedron, angles 74 to 98°; 3 more Cr at 3.15 Å]", "C1 and C2": "4 Cr at 2.08 to 2.09 Å and 2 Ti at 2.15 Å", "As1 and As2": "4 Cr at 2.54 Å and 2 Ti at 2.57 Å"}, "lowest_mixture_of_other_formulas": [{"formula": "CrAs", "space_group": "P6_3/mmc", "share_of_atoms": 0.5, "formation_energy_eV_per_atom": -0.404, "structure_is_from": "the Materials Project"}, {"formula": "TiC", "space_group": "Fm-3m", "share_of_atoms": 0.333, "formation_energy_eV_per_atom": -0.98, "structure_is_from": "the Materials Project"}, {"formula": "Cr3C2", "space_group": "Pnma", "share_of_atoms": 0.139, "formation_energy_eV_per_atom": -0.004, "structure_is_from": "the Materials Project"}, {"formula": "C", "share_of_atoms": 0.028}], "energy_above_that_mixture_meV_per_atom": 101}, "notes_on_the_results": {"notes": ["Through its 3 C and 3 As, Ti shares a face with 1 Ti, edges with 1 Ti and 8 Cr, and corners with 1 Ti (Ti–C–Ti 180°) and 8 Cr. Through its 3 C and 3 As, each Cr shares a face with 1 Cr, edges with 4 Ti and 5 Cr, and corners with 4 Ti and 5 Cr (Cr–C/As–Cr 143 to 180°).", "The formation energy is relative to ω-Ti (lower in r²SCAN than its usual form), antiferromagnetic bcc Cr, graphite and black As (not its usual form)."]}, "run_times": {"relaxation_and_ground_state": ["The learned potential PET-OMat, first guess at the structure, which DFT may not use (24 atoms): 17 s on 4 vCPUs (Intel Xeon).", "r²SCAN single point (24 atoms, 36 k-points, spin-polarised): 70 s on 4 vCPUs (Intel Xeon).", "r²SCAN single point, 61 runs: from 15 s (24 atoms, 144 k-points, spin-polarised, light settings) to 2.4 min (24 atoms, 180 k-points, spin-polarised, light settings) on 16 vCPUs, summing to 54 min.", "r²SCAN relaxation, 3 runs (24 atoms, 144 k-points, spin-polarised): from 62 s (10 steps) to 3.9 min (6 steps) on 16 vCPUs, summing to 6.0 min.", "r²SCAN single point with band energies (24 atoms, 288 k-points, bands at 219 k-points, spin-polarised): 2.9 min on 16 vCPUs (Intel Xeon).", "Together these used 17 vCPU-hours."]}}